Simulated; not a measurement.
{"formula": "GaAlAs2", "space_group": "I-42d", "property": "Raman spectrum", "method": {"name": "harmonic modes at Γ, from force constants, Born charges and Raman tensors by perturbation theory in r²SCAN, with Placzek's formula for a powder's areas at 532 nm and 300 K, off resonance", "program": "The DFT code, with our own scripts for the modes, their symmetries and their areas", "known_error": "In our tests on 40 insulators, half of 110 measured Raman lines were met within 1.4%, and nine in ten within 7%; the line of largest area was the one that is measured strongest in 8 of 10 crystals (whose spectra we took from memory), and no efficiency was set against a measured one."}, "notes": ["Strongest means of largest area. Widths aren't calculated, and a narrow line may stand taller.", "Only a few kinds of bond are examined in naming a mode's motion, so it may also stretch others.", "The remaining notes are on the crystal's structure and ground state.", "The gap in r²SCAN is typically 20 to 30% too narrow, by our tests."], "caution": "Some of these results are doubtful; see the notes after them.", "structure": {"cell": {"a": 5.672, "c": 11.349}, "sites": [["Ga", "4a", 0, 0, 0], ["Al", "4b", 0, 0, 0.5], ["As", "8d", 0.2501, 0.25, 0.125]], "relaxed_in": "r²SCAN", "starting_structure": "a calculated one from the Alexandria database"}, "values": {"lines_allowed_by_symmetry": 13, "strongest_line_cm-1": 248, "strongest_line_percent_of_area": 26, "strongest_line_efficiency_1e-9_per_cm_per_sr": 470, "total_efficiency_1e-9_per_cm_per_sr": 1800, "lines": [{"frequency_cm-1": 91, "symmetry": "E", "area_percent_of_strongest": "<1", "kinetic_energy_and_motion": "As 50%, Ga 42%"}, {"frequency_cm-1": 115, "symmetry": "B1", "area_percent_of_strongest": "<1", "kinetic_energy_and_motion": "As 44%, Ga 44%"}, {"frequency_cm-1": 117, "symmetry": "B2", "area_percent_of_strongest": 7, "kinetic_energy_and_motion": "As 51%, Ga 31%, Al 18%"}, {"frequency_cm-1": 131, "symmetry": "E", "area_percent_of_strongest": 11, "kinetic_energy_and_motion": "As 68%, Ga 16%, Al 16%"}, {"frequency_cm-1": 197, "symmetry": "A1", "area_percent_of_strongest": 36, "kinetic_energy_and_motion": "As 100%"}, {"frequency_cm-1": 229, "symmetry": "E", "area_percent_of_strongest": 13, "kinetic_energy_and_motion": "Ga 66%, As 28%; stretches Ga–As"}, {"frequency_cm-1": 248, "symmetry": "E", "area_percent_of_strongest": 100, "kinetic_energy_and_motion": "As 53%, Ga 47%; stretches Ga–As"}, {"frequency_cm-1": 250, "symmetry": "B1", "area_percent_of_strongest": 4, "kinetic_energy_and_motion": "Ga 54%, As 45%; stretches Ga–As"}, {"frequency_cm-1": 257, "symmetry": "B2", "area_percent_of_strongest": 71, "kinetic_energy_and_motion": "As 59%, Ga 41%; stretches Ga–As"}, {"frequency_cm-1": 336, "symmetry": "E", "area_percent_of_strongest": 11, "kinetic_energy_and_motion": "Al 82%, As 18%; stretches Al–As"}, {"frequency_cm-1": 355, "symmetry": "B2", "area_percent_of_strongest": 37, "kinetic_energy_and_motion": "Al 71%, As 28%; stretches Al–As"}, {"frequency_cm-1": 355, "symmetry": "E", "area_percent_of_strongest": 90, "kinetic_energy_and_motion": "Al 77%, As 22%; stretches Al–As"}, {"frequency_cm-1": 365, "symmetry": "B1", "area_percent_of_strongest": 3, "kinetic_energy_and_motion": "Al 87%; stretches Al–As"}], "optical_modes_by_where_symmetry_allows_them": {"Raman": "A1 + 3B1", "Raman and infrared": "3B2 + 6E", "neither Raman nor infrared": "2A2"}, "mean_electronic_permittivity": 9.65}, "ground_state": {"method": "r²SCAN", "program": "dft", "energy_above_hull_meV_per_atom": 4, "magnetic_order": "none"}, "notes_on_the_results": {"notes": ["The line at 355 cm⁻¹ is 90% as strong as the strongest, so a small error could make them change places.", "With a least direct gap of only 1.79 eV in r²SCAN, the Raman strengths are rough, and in our test a gap of 1.2 eV gave ZnO the wrong strongest line. They grow fast as a gap narrows, so any error in the gap shows in them, and a laser of 2.33 eV that is near the real gap, or above it, gives other strengths, by resonance.", "Polar modes are given at their transverse frequencies, with only the Raman area that is scattered within about 15 cm⁻¹ of those. Their longitudinal and oblique waves scatter at other frequencies, up to 377 cm⁻¹, and are left out of the lines, the total and the shares.", "A separate calculation of its harmonic spectrum, by frozen waves, found no imaginary mode at its own wavevectors."]}, "run_times": {"this_property": ["r²SCAN DFPT Γ-point phonons, permittivity and Born charges with their ground state (8 atoms, 75 k-points, 7×7×7 k-mesh for the density and further k-points of its own for the field's response): 45 s on 16 vCPUs (AMD EPYC).", "r²SCAN DFPT Raman tensors and χ⁽²⁾ with their ground state (8 atoms, 4×4×4 k-mesh, 11×11×11 k-mesh for the density and further k-points of its own for the field's response): 4.2 min on 16 vCPUs (AMD EPYC).", "Together these used 78 vCPU-minutes."]}}